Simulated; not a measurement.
{"formula": "Li2BaCoO4", "space_group": "I-42m", "property": "magnetic ground state among collinear orders", "method": {"name": "r²SCAN+U (U = 2.3 eV on Co)", "program": "dft", "known_error": "On oxides and halides with a U in our tests, it told rightly whether a magnet has a net moment or is an antiferromagnet in 158 of 184, missed measured ordered moments by 0.3 μB on average, and gave an order to 10 of 11 that really have none. Its competing phases and elements may have used any of our builds. Put on one zero, their energies agreed within 0.13 meV per atom in nine of ten, but about one magnetic run in fifty ended in another state."}, "notes": ["The moments are spins alone, and a site's is that within a sphere whose radius is about 0.4 of its atom's shortest bond.", "In our tests on oxides, the gap in r²SCAN with a U missed measured ones by 0.5 eV on average, and was about as often too wide as too narrow."], "caution": "Some of these results are doubtful; see the notes after them.", "values": {"magnetic_order": "ferromagnetic", "kind_of_order_is_decided_in_this_method": true, "net_moment_μB_per_formula_unit": 5.0, "magnetisation_T": 0.56, "site_moments_μB": {"Co": 3.01, "O": 0.37}, "list_of_orders": [{"order": "parallel spins", "energy_meV_per_magnetic_atom": 0}, {"order": "spins opposed in 1/4 of the Co–Co pairs at 5.22 Å, 1/4 at 5.40 Å and half at 7.12 Å", "energy_meV_per_magnetic_atom": 6.8}, {"order": "spins opposed in half of the Co–Co pairs at 5.22 Å, none at 5.40 Å and all at 7.12 Å", "energy_meV_per_magnetic_atom": 13.4}, {"order": "spins opposed in half of the Co–Co pairs at 5.22 Å, half at 5.40 Å and all at 7.12 Å", "energy_meV_per_magnetic_atom": 13.9}, {"order": "spins opposed in all of the Co–Co pairs at 5.22 Å, none at 5.40 Å and none at 7.12 Å", "energy_meV_per_magnetic_atom": 29}]}, "structure": {"cell": {"a": 5.397, "c": 7.118}, "sites": [["Li", "4d", 0, 0.5, 0.25], ["Ba", "2a", 0, 0, 0], ["Co", "2b", 0, 0, 0.5], ["O", "8i", 0.1886, 0.1886, 0.3472]], "relaxed_in": "r²SCAN+U (U = 2.3 eV on Co)", "starting_structure": "a calculated one from the Alexandria database"}, "ground_state": {"method": "r²SCAN+U", "program": "dft", "energy_above_hull_meV_per_atom": 71}, "notes_on_the_results": {"notes": ["By their coarse meshes of k-points, the list's energies can be several meV off.", "This is the lowest state found from eight collinear starts. The list's distances and energies, per Co, are from rougher runs with fewer k-points, on the structure relaxed from parallel spins. With the full k-points, and relaxed only where that promised a gain, the best other state of short period (spins opposed in half of the pairs at 5.22 Å, half at 5.40 Å and all at 7.12 Å) lies 13.9 meV per Co higher. An order that turns over less often, as with two layers up and two down, or unevenly, as with one spin in four, lies closer to parallel spins, at +6.8 meV per Co with the full k-points, but isn't counted as the best other state. The list leaves out further states, from +14.1 up."]}}